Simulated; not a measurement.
{"formula": "Y3ZrZn4", "space_group": "P4/mmm", "property": "magnetic ground state among collinear orders", "method": {"name": "r²SCAN", "program": "dft", "known_error": "On metals with no moment on V to Ni or in an f shell in our tests, it told rightly whether a magnet has a net moment or is an antiferromagnet in 4 of 7, gave moments to 7 of 18 that have no magnetic order, and made weak magnets' moments several times too large. Its competing phases and elements may have used any of our builds. Put on one zero, their energies agreed within 0.13 meV per atom in nine of ten, but about one magnetic run in fifty ended in another state."}, "notes": ["The moments are spins alone, and a site's is that within a sphere whose radius is about 0.4 of its atom's shortest bond.", "A label such as Y2 counts that element's sites, in the structure's order."], "caution": "Some of these results are doubtful; see the notes after them.", "structure": {"cell": {"a": 3.515, "c": 13.907}, "sites": [["Y", "1a", 0, 0, 0], ["Y", "2g", 0, 0, 0.2598], ["Zr", "1b", 0, 0, 0.5], ["Zn", "2h", 0.5, 0.5, 0.13], ["Zn", "2h", 0.5, 0.5, 0.3925]], "relaxed_in": "r²SCAN", "starting_structure": "a calculated one from the Alexandria database"}, "values": {"magnetic_order": "antiferromagnetic", "kind_of_order_is_decided_in_this_method": true, "net_moment_μB_per_formula_unit": 0.0, "site_moments_μB": {"Y2": [0.06, -0.06], "Zr": [0.21, -0.21]}, "list_of_orders": [{"order": "the ground state's order (spins opposed in all of the Zr–Zr pairs at 3.50 Å and half at 14.05 Å)", "energy_meV_per_magnetic_atom": -4.9}, {"order": "spins opposed in all of the Zr–Zr pairs at 3.50 Å and none at 14.05 Å", "energy_meV_per_magnetic_atom": -2.7}, {"order": "spins opposed in all of the Zr–Zr pairs at 3.50 Å and all at 14.05 Å", "energy_meV_per_magnetic_atom": -2.3}, {"order": "parallel spins", "energy_meV_per_magnetic_atom": 0}]}, "ground_state": {"method": "r²SCAN", "program": "dft", "energy_above_hull_meV_per_atom": 21}, "notes_on_the_results": {"notes": ["By their coarse meshes of k-points, the list's energies can be several meV off.", "Spins are opposed in all of the Zr–Zr pairs at 3.52 Å and in none at 4.97 Å. DFT often gives a metal weak moments that the real one lacks, so this one's may not be real.", "This is the lowest state found from eight collinear starts. The list's distances and energies, per Zr, are from rougher runs with fewer k-points, on the structure relaxed from parallel spins. With the two compared states relaxed and with the full k-points, this state lies 10.1 meV per Zr below parallel spins. The list leaves out further states, from +0.1 up."]}}